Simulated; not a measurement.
{"series": "Knocking Rh, kicked with any ligands of its own, off Rh, along the normal", "what_changes": "the face and its ending, and with them the slab", "about": "These values are gathered from the members' own records, and the series may have further members that aren't given here. A pair of members is compared in the methods that have both. The methods disagree on it if two put it in opposite orders, each by more than any stated margin, and it's otherwise too close to tell if one is within that margin. Signs are counted likewise. A percentage is null where the mean size is within the margin. Agreement between methods doesn't show that they're right.", "quantities": [{"quantity": "the least kick that takes it off, in eV", "methods_and_checks": ["Molecular dynamics in r²SCAN in VASP, on few k-points, with each threshold found to within 3%. Where surfaces are compared, each has one site, chosen for its few bonds to the host, and beside a foreign atom if any is. It needn't be the easiest site. A group's atoms all get the same velocity, and the threshold for a recoil of just one of them could be quite different. A sample was searched again in other functionals. Three thresholds in r²SCAN were checked against electron-beam damage. A threshold's largest part is the energy to free an atom, which was checked by 24 elements' cohesive energies, without zero-point or spin–orbit terms. In r²SCAN those are a mean of 0.36 eV (6%) off, and the differences between elements 0.51 eV (25%), of which 94% have the right sign. The three thresholds meet the marks that were set beforehand, but those differences miss theirs, of 20%, so a comparison between elemental solids is rough."], "members": [{"member": "bare Rh(100): Rh from atom 64, with 8 bonds to Rh", "r²SCAN": 6.66}, {"member": "bare Rh(111): Rh from atom 48, with 9 bonds to Rh", "r²SCAN": 7.18}]}, {"quantity": "the frozen removal energy, in eV", "methods_and_checks": ["In VASP, on few k-points. The energy to take the kicked atoms far away with every atom frozen, theirs and the slab's, as single points on the r²SCAN structure. The slab and the free atoms are each neutral, and each the lowest that a few starting spins led to. The other methods start from r²SCAN's electronic states, and only rVV10 has long-range dispersion. Nothing relaxes, so it's more than a desorption energy. It can't be measured."], "members": [{"member": "bare Rh(100): Rh from atom 64, with 8 bonds to Rh", "r²SCAN": 6.19, "r²SCAN+rVV10": 6.59, "PBEsol": 7.6, "RPBE": 5.53}, {"member": "bare Rh(111): Rh from atom 48, with 9 bonds to Rh", "r²SCAN": 6.88, "r²SCAN+rVV10": 7.29, "PBEsol": 8.3, "RPBE": 6.13}], "agreement": {"margin": 0.1, "all methods": {"on_each_member's_sign": {"agree": 2, "disagree": 0}, "on_each_pair's_order": {"agree": 1, "disagree": 0}}, "r²SCAN+rVV10 against r²SCAN": {"on_each_member's_sign": {"agree": 2, "disagree": 0}, "on_each_pair's_order": {"agree": 1, "disagree": 0}, "mean_difference": 0.405, "mean_absolute_difference_as_percent_of_the_mean_size": 6.2, "mean_absolute_difference_in_changes_between_members_as_percent_of_their_mean_size": 1.4}, "PBEsol against r²SCAN": {"on_each_member's_sign": {"agree": 2, "disagree": 0}, "on_each_pair's_order": {"agree": 1, "disagree": 0}, "mean_difference": 1.42, "mean_absolute_difference_as_percent_of_the_mean_size": 21.7, "mean_absolute_difference_in_changes_between_members_as_percent_of_their_mean_size": 1.4}, "RPBE against r²SCAN": {"on_each_member's_sign": {"agree": 2, "disagree": 0}, "on_each_pair's_order": {"agree": 1, "disagree": 0}, "mean_difference": -0.705, "mean_absolute_difference_as_percent_of_the_mean_size": 10.8, "mean_absolute_difference_in_changes_between_members_as_percent_of_their_mean_size": 13.0}}}]}